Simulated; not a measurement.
{"step": "CH3CHCH2* → CH2CHCH2* + H*", "face": "Ir(111)", "about": "Part of a network of reactions for the thermal atomic layer deposition of Ir on itself. The slab was cut from the crystal at rev-vdW-DF2's lattice (a = 3.859 Å), and is 11.1 Å thick, with its lowest 67% of atoms held. In rev-vdW-DF2's tests of this slab with Cl, CO and an adatom, a finer k-mesh than the energies' moved an energy of adsorption by up to 0.02 eV (1.0%), a wider cell (where the site was the same) by 0.05 eV (2.3%), and more held layers by 0.06 eV (2.9%), where the percentages are of those energies' mean size.", "method": "Plane-wave PAW DFT in our DFT code. rev-vdW-DF2 made the structures and vibrations, from starts that learned potentials proposed, and r²SCAN+rVV10, optB88-vdW and RPBE are single points on those structures. optB88-vdW is close kin to rev-vdW-DF2, so their agreement shows little, and RPBE has no dispersion, so it binds large fragments too weakly. A star marks what is adsorbed. Each fragment is alone in its cell on a clean face, where a film that grows is crowded and rough. Energies are electronic, with no zero-point energy unless they say so. The slab is Ir96, with its lowest 64 atoms held, in a cell of 1.03 nm² by 27.5 Å, with a dipole correction. Its k-mesh is 2×2 shifted for structures and 3×3 shifted for energies, which are extrapolated from a Gaussian smearing of 0.2 eV. Each energy had a search for lower electronic states. rev-vdW-DF2's also tested for a magnet, and the other methods have spin only where it found one. Wavenumbers are with the slab held still, so by the reduced mass the stretch of a bond to one of its atoms is too low, by up to about half where that atom is much the lighter. Reactants and products are each at their lowest found, and apart, from runs that aren't among those timed here. Free molecules and solids were relaxed in rev-vdW-DF2 too, in cells and meshes of their own, and each method has one cutoff for them and the slab. Atoms count as bonded within 1.22 times the sum of their covalent radii plus 0.1 Å, and hollows of different stacking aren't told apart.", "search": "The learned potential PET-MAD began 18 scans and 40 guesses with the bonds half made, and refined the lowest, which it also tried at 24 other places. Another learned potential climbed from 32 copies of the lowest tops. DFT tried 4 of the lowest paths, and a lower one may exist. Moves between sites and conformers are taken to be faster than the step. One calculator jumped between all these structures, which is the likely cause of any warning on its trajectory's energy.", "known_errors": ["Against 15 barriers of small molecules on Ru, Rh, Ir and NiAl, derived from measurements (three are those of functionals that match molecular beams, one of them RPBE), the mean absolute error was 0.41 eV (46% of the mean size) in rev-vdW-DF2, 0.50 (55%) in r²SCAN+rVV10, 0.35 (39%) in optB88-vdW and 0.16 (18%) in RPBE. On average rev-vdW-DF2 put the 7 from the gas 0.56 eV (77%) too low, the 5 splittings on the surface 0.29 eV (31%) too low and the 3 recombinations 0.28 eV (22%) too high. In rev-vdW-DF2, 29 differences between them of over 0.2 eV (0.87 on average) were 58% off, and 86% had the right sign. So rev-vdW-DF2 missed our pass mark (0.2 eV and 25%, with differences under 50% off and 85% right in sign). RPBE met it. Trends between faces are barely tested. No measured case had a halogen, a precursor or a large ligand, or was on Mo or a silicide.", "A random 162 steps were searched again on PET-MAD alone, about three times as hard and from another seed. In rev-vdW-DF2 its top was over 0.1 eV lower (about 14% of a typical barrier) in 24, and that much higher in 11. Only 10 of the lower ones were converged saddles that lead to the products, and those were at most 0.5 eV lower.", "As a test of the program alone, VASP made r²SCAN+rVV10 single points on the same structures for 1099 steps of smaller fragments without spin. Its barriers differed from our DFT code's by a mean 0.004 eV (0.6% of their mean size), and by at most 0.03."], "outcome": "The top is a saddle that was converged on DFT's forces, with a negative curvature along its mode. DFT relaxations from its two sides gave the structures before and after it. Those could stop at 0.05 eV/Å, so either may be a shelf and no true minimum.", "top_above_the_reactants_eV": {"rev-vdW-DF2": 0.54, "r²SCAN+rVV10": 0.45, "optB88-vdW": 0.66, "RPBE": 0.69, "range": "0.24 eV, 41% of their mean size (0.21 eV without RPBE)"}, "top_above_the_free_molecule_eV": {"rev-vdW-DF2": -0.82, "r²SCAN+rVV10": -1.15, "optB88-vdW": -0.68, "RPBE": 0.32, "range": "1.47 eV, 198% of their mean size (0.47 eV without RPBE)", "signs": "differ, but only by RPBE's"}, "reaction_energy_eV": {"rev-vdW-DF2": -0.37, "r²SCAN+rVV10": -0.53, "optB88-vdW": -0.29, "RPBE": -0.17, "range": "0.36 eV, 106% of their mean size (0.24 eV without RPBE)", "signs": "agree"}, "rates": {"about": "By transition-state theory, at kT/h over the highest in free energy of the top and the two sides, with no tunnelling, diffusion or count of equivalent paths. Where two fragments meet, a constant is per site, and is to be multiplied by both coverages. The adsorbate's atoms vibrate harmonically on a rigid slab, with imaginary modes and those under 50 cm⁻¹ raised to that, which understates the entropy of what is loosely bound.", "°C": [200, 300, 400], "forward": {"rev-vdW-DF2_zero_point_change_to_the_top_eV": -0.11, "rev-vdW-DF2_prefactor_over_the_top_at_300_°C_per_s": "4.5e+12", "log10_rate_constant_per_s": {"rev-vdW-DF2": [8.1, 8.9, 9.5], "r²SCAN+rVV10": [9.1, 9.7, 10.2], "optB88-vdW": [6.8, 7.9, 8.6], "RPBE": [6.5, 7.6, 8.4], "range": [2.6, 2.1, 1.8], "range_without_RPBE": [2.3, 1.8, 1.6]}}, "backward": {"rev-vdW-DF2_zero_point_change_to_the_top_eV": -0.01, "rev-vdW-DF2_prefactor_over_the_top_at_300_°C_per_s": "3.9e+12", "log10_rate_constant_per_s": {"rev-vdW-DF2": [2.9, 4.6, 5.8], "r²SCAN+rVV10": [2.3, 4.1, 5.4], "optB88-vdW": [2.5, 4.3, 5.6], "RPBE": [3.5, 5.1, 6.2], "range": [1.2, 1.0, 0.8], "range_without_RPBE": [0.6, 0.5, 0.4]}}, "from_the_gas": {"about": "Of an ideal gas that is trapped at every collision, and then either leaves or takes this step, on 15 sites a nm².", "collisions_per_site_and_s_at_10_Pa": [12000.0, 11000.0, 10000.0], "log10_chance_per_collision": {"rev-vdW-DF2": [0.0, 0.0, 0.0], "r²SCAN+rVV10": [0.0, 0.0, 0.0], "optB88-vdW": [0.0, 0.0, -0.1], "RPBE": [-7.9, -7.3, -6.8], "range": [7.9, 7.3, 6.8], "range_without_RPBE": [0.0, 0.0, 0.1]}}}, "in_rev-vdW-DF2": {"apart": {"CH3CHCH2*": "C to 1 Ir (×2)", "CH2CHCH2*": "C to 1 Ir (×2)", "H*": "H to 1 Ir"}, "along_the_path": {"before": {"eV_against_the_top_on_the_structures_mesh": -0.43, "parting_C6–H8_Å": 1.1, "bonded": "C to 1 Ir (×2)"}, "top": {"eV_against_the_top_on_the_structures_mesh": 0.0, "parting_C6–H8_Å": 1.45, "bonded": "C to 1 Ir (×3); H to 1 Ir"}, "after": {"eV_against_the_top_on_the_structures_mesh": -0.68, "parting_C6–H8_Å": 2.49, "bonded": "C to 1 Ir (×3); H to 3 Ir"}}, "at_the_top": {"bonds_to_the_slab_Å": {"C1–Ir(s)": [2.16], "C4–Ir(s)": [2.21], "C6–Ir(s)": [2.3], "H8–Ir(s)": [1.65]}, "own_bonds_Å": {"C1–H2": 1.09, "C1–H3": 1.09, "C1–C4": 1.43, "C4–H5": 1.1, "C4–C6": 1.49, "C6–H7": 1.1, "C6–H9": 1.1}, "bader_charge_e": 0.07, "bader_charges_e": {"C1": -0.09, "H2": 0.05, "H3": 0.05, "C4": -0.06, "H5": 0.05, "C6": -0.09, "H7": 0.05, "H8": 0.06, "H9": 0.05}, "work_function_eV": {"clean": 5.75, "with_it": 4.75}, "d_band_centre_of_the_bonded_atoms_when_clean_eV": -2.13, "largest_move_of_a_slab_atom_Å": 0.22, "wavenumbers_cm-1": "746i 102 131 150 218 356 393 443 603 778 811 882 923 955 1049 1151 1163 1195 1344 1407 1436 2005 2930 3001 3014 3034 3096", "structure_Å": "C1 0.00 0.00 2.33; H2 -0.93 -0.46 2.67; H3 0.12 1.05 2.60; C4 1.17 -0.82 2.20; H5 1.06 -1.89 2.42; C6 2.54 -0.28 2.37; H7 2.57 0.78 2.64; H8 3.78 -0.46 1.62; H9 3.10 -0.87 3.11; Ir(s) 0.32 -0.35 0.22; Ir(s) 3.09 -0.33 0.13"}}, "notes": ["No barrier was sought between the gas and its adsorbed state."], "run_times": ["a search for a fragment's poses with the learned potential PET-MAD (105 atoms): 489 s on 16 vCPUs (AMD EPYC).", "a search for a step's saddles with the learned potential PET-MAD (105 atoms): 980 s on 16 vCPUs (AMD EPYC).", "rev-vdW-DF2 search for a saddle and its ends in our DFT code, with the learned potential PET-MAD choosing the steps, 2 runs (105 atoms): 743 to 1,388 s each on 16 vCPUs (AMD EPYC, Intel Xeon).", "rev-vdW-DF2 relaxation of a slab in our DFT code (96 atoms): 58 s on 16 vCPUs (AMD EPYC).", "rev-vdW-DF2 single point on a slab in our DFT code, with a search for lower electronic states, 3 runs (96 to 105 atoms): 30 to 595 s each on 16 vCPUs (AMD EPYC).", "r²SCAN+rVV10 single point on a slab in our DFT code, with a search for lower electronic states, 2 runs (96 to 105 atoms): 206 to 354 s each on 16 vCPUs (AMD EPYC).", "optB88-vdW single point on a slab in our DFT code, with a search for lower electronic states, 2 runs (96 to 105 atoms): 52 to 141 s each on 16 vCPUs (AMD EPYC).", "RPBE single point on a slab in our DFT code, with a search for lower electronic states, 2 runs (96 to 105 atoms): 39 to 76 s each on 16 vCPUs (AMD EPYC).", "searches for saddles and their ends with a learned potential, and not DFT (105 atoms): 18 s on one shared H100.", "rev-vdW-DF2 force constants of an adsorbate by finite differences in our DFT code, 2 runs (105 atoms): 914 to 959 s each on 16 vCPUs (AMD EPYC)."]}